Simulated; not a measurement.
{"material": "perovskite SrTiO₃ with 4 Ca for Sr in 8 formula units, with its cations in a quasi-random order, as a (111) film clamped to the lattice of SrRuO₃", "wanted": "its permittivity, soft modes and gap, as a capacitor's dielectric", "series": ["perovskite SrTiO₃ with 4 Ca for Sr in 8 formula units, with its cations in a quasi-random order, as a (hkl) film clamped to the lattice of SrRuO₃: the film's plane changes", "perovskite SrTiO₃ with 4 M for Sr in 8 formula units, with its cations in a quasi-random order, as a (111) film clamped to the lattice of SrRuO₃: M changes"], "method": "Plane-wave PAW DFT in VASP 6.6.1 (a patched build, r10), at 0 K and without spin, in a neutral periodic cell, Sr₄Ca₄Ti₈O₂₄. It has a cutoff of 600 eV, mostly the GW potentials, a correction for Pulay stress, and 8 k-points, moved a quarter of a step off Γ. Its cations' order is the one in that cell whose pair correlations are nearest to a random alloy's. The learned potential PET-MAD searched for distortions from 33 shaken starts, and PBEsol relaxed its lowest 3 minima and went on from the lowest. As the cell repeats, its added Ca atoms form an endless network of sites under 4 Å apart. Each functional relaxed the atoms and the lattice itself, and went on downhill wherever a vibration at Γ was unstable, alone or with a strain, whose stiffness was taken from the learned potential. So only distortions with this cell's period were tried. The film is a bulk cell with no surfaces, which can stretch and shear out of its plane. Its strain is counted from the stress-free cell's lattice in the same functional, made cubic at its own volume, and is positive in tension. The electrode gives only its lattice, which is relaxed in that functional without spin. The misfit is between the two crystals' lattices, each averaged to its ideal phase's symmetry. Force constants are by central differences: along all 117 directions in PBEsol, and along the soft and polar ones (17 in r²SCAN+rVV10 and 18 in the LDA) in the others, with PBEsol's between the rest. Optical permittivities and Born charges are by perturbation theory, which VASP doesn't have for meta-GGAs. So each permittivity that is labelled r²SCAN+rVV10 has that functional's structure and forces, but PBEsol's optical part and Born charges on that structure. For fields of 1 MV/cm, the atoms are relaxed at fixed strain under the field's forces on their zero-field Born charges, with the symmetry that the field leaves. Gaps are on a finer mesh through Γ. A hybrid's is for the r²SCAN+rVV10 structure, as PBEsol's gap there plus the hybrid's change from it on a coarse mesh. The dielectric-dependent hybrid is PBE0 with its share of exact exchange set to 1 over PBEsol's mean optical permittivity there.", "definitions": "Permittivities are relative and at fixed strain, for one domain with classical ions at 0 K, and have no part from moving walls, hopping defects or carriers. a, b and c are the conventional axes of the ideal perovskite structure, as this cell deforms them. Where it shears them, values along a, b and c are along the three perpendicular directions that lie nearest to them. A mean is a third of the trace. A numerical range is for every force constant being 0.1 eV/Å² stiffer or softer, and a permittivity is given as over a value where a direction that carries a dipole is too flat to resolve. The permittivity between two fields is the change in electric displacement over the change in field, each applied to the relaxed cell. An axis's soft mode is the lowest transverse vibration that gives at least a tenth of the ions' permittivity along it, or else the one that gives most. Where several give about a tenth, a slight change in the forces can change which that is. Even with no strain, a film's plane can split equal vibrations, and so their share. A negative frequency is an imaginary one. A polar distortion is one that allows a polarisation which the ions on their ideal sites wouldn't, and may be only a dopant's off-centring. Shifts are from the nearest ideal sites, less the anions' mean shift. Their polarisation has no part from the electrons, and includes that of the atoms that move around a dopant or vacancy, which isn't ferroelectricity. Space groups hold within 0.012 Å, and coordinations are Hoppe's effective ones. A cell's framework is the bonds of the cations on Ti's sites, up to 1.3 times each one's mean length. The cell counts as its phase while it keeps most of the ideal framework's bonds, gains few others, and keeps roughly its shape, so it may be tilted, distorted, or rebuilt around a dopant.", "known_errors": ["Against measurements, where the first method is judged by marks that were set beforehand. In these checks alone, a cell with any polar distortion counts as having a 1/ε of 0, since none of the measured crystals is ferroelectric.", "1/ε of titanates and KTaO₃ at room temperature, in r²SCAN+rVV10, PBEsol and the LDA: 5 values are off by a mean 46%, 61% and 32%, or with signs −43%, −61% and −12% (mark 20%). That misses. Scored again afterwards, with each polar cell's own permittivity: 5 values are off by a mean 36%, 42% and 32%, or with signs −33%, −41% and −12%.", "1/ε of rutile, titanates and BaZrO₃ under 50 K, in r²SCAN+rVV10, PBEsol and the LDA: 6 values are off by a mean 32%, 49% and 31%, or with signs −27%, −49% and −2.7% (mark 20%). That misses.", "1/ε between undoped oxides or their axes, in r²SCAN+rVV10, PBEsol and the LDA: 20 changes are off by 23%, 24% and 26% of their mean size (mark 50%); the sign is right in 20, 20 and 20 of 20 (mark 80%). That passes. Scored again afterwards, with each polar cell's own permittivity: 20 changes are off by 24%, 26% and 26% of their mean size; the sign is right in 20, 19 and 20 of 20.", "1/ε with doping or alloying, in rutile, perovskites and MgO, where Al in rutile has only a sign, in r²SCAN+rVV10, PBEsol and the LDA: 7 changes are off by 132%, 122% and 136% of their mean size (mark 50%); the sign is right in 8, 5 and 7 of 10 (mark 80%). That misses. Scored again afterwards, with each polar cell's own permittivity: 7 changes are off by 62%, 72% and 63% of their mean size; the sign is right in 8, 6 and 7 of 10.", "Whether a crystal, alloy or strained film is ferroelectric when cold, in r²SCAN+rVV10, PBEsol and the LDA: it's right in 17, 15 and 17 of 19 (mark 80%). That passes.", "Anatase's soft mode under strain, with no measurement on strained rutile, in r²SCAN+rVV10, PBEsol and the LDA: 3 changes are off by 113%, 121% and 62% of their mean size (mark 50%); the sign is right in 3, 3 and 3 of 3 (mark 100%). That misses.", "SrTiO₃'s permittivity between ±1 MV/cm at room temperature, from a fit that is probably extrapolated, and which of two directions in rutile a field lowers more, in r²SCAN+rVV10, PBEsol and the LDA: 1 value is off by 39%, 54% and 17%, or with signs 39%, 54% and 17% (mark 30%); the sign is right in 1, 1 and 1 of 1 (mark 100%). That misses.", "Undoped oxides' soft modes at room temperature, in r²SCAN+rVV10, PBEsol and the LDA: 11 values are off by a mean 17%, 27% and 15%, or with signs −14%, −27% and −9% (mark 15%). That misses.", "Lattice constants from rutile to RuO₂, IrO₂ and SnO₂, in r²SCAN+rVV10, PBEsol and the LDA: 6 changes are off by 10%, 17% and 16% of their mean size (mark 20%); the sign is right in 6, 6 and 6 of 6 (mark 100%). That passes.", "Undoped oxides' lattice constants at room temperature, in r²SCAN+rVV10, PBEsol and the LDA: 12 values are off by a mean 0.2%, 0.3% and 1.2%, or with signs −0.2%, −0.3% and −1.2% (mark 0.5%). That passes.", "Undoped oxides' optical permittivity, which for the first method is PBEsol's on its structure, in r²SCAN+rVV10, PBEsol and the LDA: 7 values are off by a mean 15%, 16% and 15%, or with signs 15%, 16% and 15% (mark 10%). That misses.", "Undoped oxides' gaps, mostly optical ones, in HSE06, the dielectric-dependent hybrid, r²SCAN+rVV10, PBEsol and the LDA: 18 values are off by a mean 8%, 6%, 29%, 42% and 40%, or with signs −2.6%, 3.0%, −29%, −42% and −40% (mark 10%); 11 changes are off by 38%, 20%, 38%, 48% and 43% of their mean size (mark 50%); the sign is right in 10, 11, 10, 9 and 10 of 11 (mark 80%). That passes.", "Undoped SrTiO₃ is slightly ferroelectric here in r²SCAN+rVV10 and PBEsol, but not in the LDA, so a change that undoes this can raise its permittivity. The real crystal isn't polar even when cold, because of its ions' quantum motion, which is left out here.", "A ferroelectric cell's permittivity is that of one frozen domain. So a dopant or strain that makes it more polar can lower it here, and yet raise it at room temperature, by bringing the Curie point nearer. No such permittivity has a check against measurements.", "A finer k-mesh moved a soft mode's force constant by up to 0.1 eV/Å² in rutile, anatase and SrTiO₃, which is about 3% of a permittivity of 100, and 30% of one of 1,000. Equivalent axes can differ by as much. Four cases were repeated whole on finer meshes, which moved their gaps by under 1%.", "In the first 63 repeats in Quantum ESPRESSO, with other potentials, PBEsol's 1/ε differed by a median 3%. Soft crystals differed more: KTaO₃'s permittivity was about 330 here and 2,500 there, and BaO's 109 and 75.", "A doped cell is one arrangement, and not an average over them. So the arrangement, and the cell's shape, can decide the sign of a change, and of a trend with the share.", "The learned potential slightly favours polar forms. Of the first 135 cells that were searched again from another seed, two ended lower, by 1 and 4 meV per formula unit. "], "doubts": ["Some of these results are doubtful; see the notes after them."], "static_permittivity_along_a_b_c": {"r²SCAN+rVV10": [39.2, 372, 226], "PBEsol": [40.9, 187, 220], "LDA": [43.2, 254, 152]}, "principal_static_permittivities": {"r²SCAN+rVV10": [36.5, 186, 414], "PBEsol": [38.0, 165, 245], "LDA": [42.0, 143, 264]}, "optical_permittivity_along_a_b_c": {"PBEsol on the r²SCAN+rVV10 structure": [5.5, 6.01, 6.06], "PBEsol": [5.49, 5.93, 6.03], "LDA": [5.66, 6.07, 6.14]}, "normal to the film": {"static_permittivity's_numerical_range": {"r²SCAN+rVV10": [144, 238], "PBEsol": [122, 159], "LDA": [119, 182]}, "permittivity_between_fields_of_±1_MV_per_cm": {"r²SCAN+rVV10": 164, "PBEsol": 187, "LDA": 159}, "polarisation_gained_in_each_field_uC_per_cm2": {"r²SCAN+rVV10": [10.12, 18.68], "PBEsol": [9.37, 23.55], "LDA": [8.95, 19.1]}, "energy_stored_in_each_field_J_per_cm3": {"r²SCAN+rVV10": [4.59, 5.98], "PBEsol": [4.35, 5.54], "LDA": [4.09, 5.15]}}, "soft_mode_along_a_b_c_per_cm": {"r²SCAN+rVV10": [50, 40, 89], "PBEsol": [62, 40, 86], "LDA": [65, 41, 99]}, "its_share_of_the_ions'_permittivity": {"r²SCAN+rVV10": [0.1, 0.52, 0.55], "PBEsol": [0.12, 0.2, 0.56], "LDA": [0.13, 0.52, 0.4]}, "the_cell's_lowest_and_highest_optical_vibration_per_cm": {"PBEsol": [40, 803]}, "gap_eV": {"r²SCAN+rVV10": 2.44, "PBEsol": 2.1, "LDA": 2.07, "HSE06": 3.59, "dielectric-dependent hybrid": 3.6}, "dielectric-dependent_hybrid's_share_of_exact_exchange": 0.171, "space_group": {"r²SCAN+rVV10": "P1, with a polar distortion", "PBEsol": "P1, with a polar distortion", "LDA": "P1, with a polar distortion"}, "a_b_c_A": {"r²SCAN+rVV10": [3.916, 3.877, 3.869], "PBEsol": [3.908, 3.871, 3.861], "LDA": [3.864, 3.834, 3.828]}, "angles_deg": {"r²SCAN+rVV10": [91.1, 90.5, 90.4], "PBEsol": [91.0, 90.5, 90.3], "LDA": [91.0, 90.5, 90.5]}, "volume_per_formula_unit_A3": {"r²SCAN+rVV10": 58.73, "PBEsol": 58.4, "LDA": 56.69}, "mean_polar_shift_of_Ti_along_a_b_c_A": {"r²SCAN+rVV10": [-0.158, 0.04, 0.006], "PBEsol": [-0.16, 0.059, 0.002], "LDA": [-0.142, 0.041, 0.003]}, "mean_angle_at_the_anions_that_join_octahedra_deg": {"r²SCAN+rVV10": 161.3, "PBEsol": 160.4, "LDA": 160.0}, "as_a_film": {"normal_along_a_b_c": [0.57, 0.58, 0.58], "electrode's_a_A": {"r²SCAN+rVV10": [3.91], "PBEsol": [3.9], "LDA": [3.864]}, "strain_of_a_that_sets_the_plane_percent": {"r²SCAN+rVV10": [1.09], "PBEsol": [0.96], "LDA": [1.09]}, "mean_stress_in_the_plane_GPa": {"r²SCAN+rVV10": 3.8, "PBEsol": 3.2, "LDA": 3.9}, "energy_over_the_stress-free_cell_meV_per_formula_unit": {"r²SCAN+rVV10": 19.2, "PBEsol": 15.3, "LDA": 17.4}}, "what_explains_them_in_r²SCAN+rVV10": {"by_element": {"Sr": {"mean_bond_A": 2.693, "shortest_bond_A": 2.473, "coordination": 10.3, "largest_shift_A": 0.16, "mean_PBEsol_born_charge_along_a_b_c_e": [2.65, 2.54, 2.48]}, "Ca": {"mean_bond_A": 2.523, "shortest_bond_A": 2.36, "coordination": 8.2, "largest_shift_A": 0.51, "mean_PBEsol_born_charge_along_a_b_c_e": [2.49, 2.53, 2.58]}, "Ti": {"mean_bond_A": 1.943, "shortest_bond_A": 1.814, "coordination": 5.5, "largest_shift_A": 0.2, "mean_PBEsol_born_charge_along_a_b_c_e": [5.77, 6.67, 6.78]}, "O": {"largest_shift_A": 0.4, "mean_PBEsol_born_charge_along_a_b_c_e": [-2.78, -3.07, -3.1]}}, "framework's_bonds": {"ideal": 48, "lost": 0, "new": 0}, "valence_edge": {"over_the_mean_potential_at_the_oxygen_cores_eV": 122.21, "elements'_shares": {"O": 0.98}}, "conduction_edge": {"over_the_mean_potential_at_the_oxygen_cores_eV": 124.65, "elements'_shares": {"Ti": 0.93}}}, "changes": {"from": "perovskite SrTiO₃ with 4 Ca for Sr in 8 formula units, with its cations in a quasi-random order, as a (111) film at 0% biaxial strain", "1000 over the static permittivity normal to the film": {"r²SCAN+rVV10": 1.3, "PBEsol": 1.7, "LDA": 3.3, "methods_agree_on_the_sign": "yes"}, "1000 over the mean static permittivity": {"r²SCAN+rVV10": 0.5, "PBEsol": 1.7, "LDA": 3.1, "methods_agree_on_the_sign": "yes"}, "the permittivity between fields of ±1 MV/cm normal to the film": {"r²SCAN+rVV10": 17.0, "PBEsol": 22.0, "LDA": 17.0, "methods_agree_on_the_sign": "yes"}, "the gap, in eV": {"r²SCAN+rVV10": -0.01, "PBEsol": 0.02, "LDA": -0.01, "HSE06": 0.0, "dielectric-dependent hybrid": 0.02, "methods_agree_on_the_sign": "too close to tell"}}, "r²SCAN+rVV10_structure": {"cell_A": [[7.831, -0.066, -0.081], [0.012, 7.754, -0.081], [0.012, -0.066, 7.738]], "fractional_positions": {"Sr": "0.0041 0.0056 0.0002; 0.9995 0.0013 0.5004; 0.9893 0.5001 0.5005; 0.5018 0.0012 0.9995", "Ca": "0.9446 0.4998 0.9999; 0.4502 0.0015 0.4999; 0.4920 0.5011 0.0023; 0.4886 0.5146 0.5008", "Ti": "0.2436 0.2603 0.2477; 0.2436 0.2605 0.7551; 0.2406 0.7463 0.2450; 0.2412 0.7465 0.7549; 0.7347 0.2497 0.2573; 0.7342 0.2495 0.7442; 0.7364 0.7560 0.2551; 0.7371 0.7553 0.7446", "O": "0.2932 0.2503 0.0001; 0.0106 0.2844 0.2177; 0.2304 0.9968 0.2507; 0.2311 0.2511 0.4997; 0.0107 0.2837 0.7814; 0.2310 0.9970 0.7501; 0.2959 0.7459 0.0001; 0.0091 0.7137 0.2162; 0.3025 0.4989 0.2538; 0.2298 0.7431 0.4998; 0.0098 0.7138 0.7837; 0.3025 0.4988 0.7463; 0.7224 0.2712 0.9990; 0.5069 0.2130 0.2835; 0.7837 0.9981 0.2304; 0.7889 0.2375 0.4994; 0.5066 0.2130 0.7165; 0.7836 0.9982 0.7682; 0.7192 0.7250 0.9996; 0.5078 0.7821 0.2878; 0.7217 0.4982 0.2691; 0.7904 0.7577 0.4999; 0.5079 0.7815 0.7106; 0.7230 0.4979 0.7292"}}, "notes_on_the_results": {"doubts": ["In r²SCAN+rVV10 and the LDA a vibration that carries a dipole is so soft that the static permittivity normal to the film is uncertain by more than 20%.", "In r²SCAN+rVV10, PBEsol and the LDA a field of 1 MV/cm seems to switch the cell to another polarisation or form, which may even lie slightly lower, so the permittivity between the fields includes that jump, and may not be reversible.", "In r²SCAN+rVV10, PBEsol and the LDA the cell is polar, so its permittivity may be a frozen ferroelectric's, and far from that at room temperature."]}, "run_times": ["a search with the learned potential PET-MAD, 3 runs (20 to 40 atoms): 105 to 217 s each on 16 vCPUs (AMD EPYC, Intel Xeon).", "PBEsol relaxation in VASP, 8 runs (40 atoms): 257 to 481 s each on 32 vCPUs (AMD EPYC, Intel Xeon).", "PBEsol forces on displaced atoms in VASP, 18 runs (40 atoms): 858 to 2,807 s each on 32 vCPUs (AMD EPYC, Intel Xeon).", "PBEsol relaxation in VASP (20 atoms): 1,332 s on 16 vCPUs (AMD EPYC).", "r²SCAN+rVV10 relaxation in VASP, 3 runs (40 atoms): 995 to 1,343 s each on 32 vCPUs (AMD EPYC, Intel Xeon).", "PBEsol permittivity and Born charges by perturbation theory in VASP, 3 runs (40 atoms): 1,377 to 2,744 s each on 32 vCPUs (AMD EPYC).", "r²SCAN+rVV10 forces on displaced atoms in VASP, 11 runs (40 atoms): 767 to 1,641 s each on 32 vCPUs (AMD EPYC, Intel Xeon).", "r²SCAN+rVV10 relaxation in VASP (20 atoms): 2,132 s on 16 vCPUs (Intel Xeon).", "r²SCAN+rVV10 relaxation under constant forces in VASP, 5 runs (40 atoms): 1,098 to 1,810 s each on 32 vCPUs (AMD EPYC, Intel Xeon).", "r²SCAN+rVV10 levels on a fine mesh in VASP (40 atoms): 1,018 s on 32 vCPUs (AMD EPYC).", "PBEsol relaxation under constant forces in VASP, 3 runs (40 atoms): 210 to 1,224 s each on 32 vCPUs (AMD EPYC).", "PBEsol levels on a fine mesh in VASP, 3 runs (40 atoms): 449 to 656 s each on 32 vCPUs (AMD EPYC, Intel Xeon).", "LDA relaxation in VASP, 2 runs (40 atoms): 569 to 902 s each on 32 vCPUs (AMD EPYC).", "LDA forces on displaced atoms in VASP, 5 runs (40 atoms): 241 to 1,967 s each on 32 vCPUs (AMD EPYC).", "LDA relaxation in VASP (20 atoms): 1,963 s on 16 vCPUs (AMD EPYC).", "LDA permittivity and Born charges by perturbation theory in VASP (40 atoms): 2,031 s on 32 vCPUs (AMD EPYC).", "LDA relaxation under constant forces in VASP, 2 runs (40 atoms): 464 to 1,000 s each on 32 vCPUs (AMD EPYC).", "LDA levels on a fine mesh in VASP (40 atoms): 404 s on 32 vCPUs (Intel Xeon).", "HSE06 single point in VASP, 2 runs (40 atoms): 998 to 1,207 s each on 32 vCPUs (AMD EPYC).", "dielectric-dependent hybrid single point in VASP (40 atoms): 866 s on 32 vCPUs (AMD EPYC)."]}